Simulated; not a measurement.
{"title": "The residual resistivity of Cu2Al3 (D513) with Al on sites of Cu, 6.0 for each 100 of all its sites, which is 15% of its Cu sites", "composition, at.%": {"Al": 66.0, "Cu": 34.0}, "the perfect crystal": "Cu2Al3 (D513), P-3m1 (164)", "series": ["The residual resistivity of Cu2Al3 (D513) with Al on sites of Cu", "The residual resistivity of Cu2Al3 (D513) with defects, about 6 for each 100 of all the crystal's sites", "The residual resistivity of aluminides with Al on sites of the other element, about 6 for each 100 of all the crystal's sites"], "method": "The Kubo–Greenwood formula, summed by our own script on the levels and velocities of plane-wave PAW DFT in VASP 6.6.1, in r²SCAN, PBEsol and LDA, all on structures that PBEsol relaxed at 400 eV on 2×2×2 k-points. Each method has one self-consistent run on each cell, on 8 other inequivalent k-points, at 400 eV, with a Gaussian smearing of 0.1 eV and the PBE PAW datasets Al and Cu. The runs have no spin, and no moments were tried. A periodic cell conducts perfectly by itself, so each one's conductivity, as a mean over directions, was summed with an added scattering rate η of 0.1 to 0.5 eV (a Lorentzian's half width), and fitted to 1/(ρ + aη) + cη. The result is the cells' mean ρ, and the extrapolation is our own. The atoms are at rest, so it leaves out phonons, as well as grain boundaries, surfaces, spin–orbit coupling and localisation beyond the cell.", "structures found by": "Three supercells of different shapes each had 120 Al and 80 Cu sites. In each, 12 random Cu atoms were replaced by Al. Each cell was shaken and relaxed on the learned potential PET-MAD, and PBEsol then relaxed its atoms and its cell. The disorder is frozen in, and wasn't annealed. We didn't calculate whether the crystal would hold so much, or would hold it in this form, so a real film may instead have other defects, clusters or a second phase.", "our tests": "We compared about 680 of our results with about 3 defects for each 100 sites, in PBEsol, with the dilute limit by another method and program, which they needn't match exactly. In hosts with ample carriers, about 530 defects with no spin gave a median of 0.99 times that limit, with four fifths between 0.78 and 1.22 times, and all between 0.3 and 2.5. Another 70 weak scatterers, whose limit is under 5 µΩ·cm, gave 0.8 to 2.3 times, and 34 that were run with spin 0.2 to 1.9. In semimetals and other hosts with few carriers, 46 gave 0.1 to 3.3 times. That leaves out the cases that we call unresolved and ten whose guests lay in another place, and no larger amount was compared. The functionals share these errors, so their spread is no bound on them.", "lab check": "This method narrowly passed its lab check on crystals. r²SCAN (or PBEsol, for three with moments) was off by a factor of 1.32 on average, where our limit for passing is 1.35, against the measured residual resistivities of 21 crystals with 2 to 26% of vacancies or solutes. It gave 0.6 to 1.3 times the measured value, but 3.5 times for one nitride whose perfect crystal is unstable. It put in the right order all ten pairs that differ only in amount, and whose measured values differ by over 20%. None had interstitials or exchanged atoms, and none was of NiAl, TiN, Ru, Mo, Rh or Ir.", "doubts": ["Some of these results are doubtful; see the notes after them."], "results": {"r²SCAN": {"the residual resistivity, in µΩ·cm": 32.2, "the same from each cell alone, µΩ·cm": [31.6, 27.0, 38.1], "the same from η of 0.2 to 0.6 eV, µΩ·cm": 36.9, "the same for the perfect crystal, which should give zero, µΩ·cm": 0.6, "states at the Fermi level, per eV and atom": 0.27, "the perfect crystal's states there": 0.16}, "PBEsol": {"the residual resistivity, in µΩ·cm": 26.9, "the same from each cell alone, µΩ·cm": [25.6, 25.0, 30.2], "the same from η of 0.2 to 0.6 eV, µΩ·cm": 31.6, "the same for the perfect crystal, which should give zero, µΩ·cm": 0.8, "states at the Fermi level, per eV and atom": 0.3, "the perfect crystal's states there": 0.21}, "LDA": {"the residual resistivity, in µΩ·cm": 26.2, "the same from each cell alone, µΩ·cm": [24.6, 24.8, 29.1], "the same from η of 0.2 to 0.6 eV, µΩ·cm": 30.7, "the same for the perfect crystal, which should give zero, µΩ·cm": 0.8, "states at the Fermi level, per eV and atom": 0.3, "the perfect crystal's states there": 0.22}}, "the methods' range, as % of their mean": 21, "the resistivity over the number of defects for each 100 of all the sites, µΩ·cm": {"r²SCAN": 5.4, "PBEsol": 4.5, "LDA": 4.4}, "each element's rough share of the states at the Fermi level within the atoms' spheres, in r²SCAN, %": {"Al": 41, "Cu": 59}, "the relaxed cells, in PBEsol": {"density, g/cm³": 4.29, "the perfect crystal's density, g/cm³": 4.76, "swelling over the perfect crystal with as many sites, % by volume (unsure by 0.5 points or more)": 4.9, "the largest principal strain of any cell against the perfect crystal, at equal volumes, % (unsure by up to 2 points)": 10.2, "rms move of the atoms from their sites, Å": 0.25, "shortest and typical distance from an atom of the first element to the nearest of the second, Å": {"Cu–Cu": [2.57, 2.66], "Cu–Al": [2.36, 2.44], "Al–Al": [2.51, 2.72]}}, "the first cell": {"vectors, Å": [[-6.173, 10.068, 5.061], [13.391, 7.719, -0.84], [-1.174, 3.842, -15.132]], "atoms, Å": [["Al", 6.04, 21.58, -10.9], ["Al", -1.31, 5.9, -13.34], ["Al", 1.01, 5.02, -11.9], ["Al", -1.41, 3.7, -10.11], ["Al", -1.54, 5.91, -8.41], ["Al", 0.78, 4.97, -6.89], ["Al", -1.51, 6.04, -5.84], ["Al", 11.61, 11.17, -5.76], ["Al", -1.87, 5.7, -3.18], ["Al", 0.44, 4.75, -1.89], ["Al", 11.3, 11.05, -0.73], ["Al", -2.23, 5.62, 1.8], ["Al", -1.03, 8.47, -11.83], ["Al", 0.04, 4.54, 0.73], ["Al", -3.39, 7.12, -10.08], ["Al", -3.49, 9.32, -8.41], ["Al", -0.95, 8.5, -6.91], ["Al", -3.36, 9.35, -5.84], ["Al", 9.53, 14.59, -5.62], ["Al", -3.89, 9.17, -3.18], ["Al", -1.69, 8.15, -1.79], ["Al", 9.44, 14.53, -0.83], ["Al", -4.06, 8.98, 1.79], ["Al", -1.76, 8.07, 3.22], ["Al", 8.02, 18.21, -10.9], ["Al", -5.46, 12.67, -8.34], ["Al", -3.04, 11.88, -6.92], ["Al", 7.64, 18.07, -5.75], ["Al", -5.79, 12.58, -3.29], ["Al", -3.62, 11.62, -1.78], ["Al", 7.45, 17.93, -0.79], ["Al", 0.14, 2.31, -3.27], ["Al", -3.75, 11.43, 3.24], ["Al", 2.47, 3.71, -5.02], ["Al", 2.39, 5.95, -3.36], ["Al", 4.73, 5.03, -2.12], ["Al", 2.36, 3.52, -0.15], ["Al", 1.0, 9.67, -13.47], ["Al", 3.16, 8.56, -11.98], ["Al", 3.36, 8.63, -14.53], ["Al", 0.93, 7.27, -10.19], ["Al", 0.93, 9.58, -8.5], ["Al", 3.25, 8.72, -7.17], ["Al", 0.61, 7.27, -5.02], ["Al", 0.29, 9.37, -3.37], ["Al", 2.48, 8.33, -1.85], ["Al", 2.86, 8.58, -4.4], ["Al", 0.33, 7.04, -0.2], ["Al", 0.22, 9.19, 1.65], ["Al", 1.39, 12.14, -12.09], ["Al", -1.08, 10.74, -10.17], ["Al", -1.09, 13.0, -8.52], ["Al", 1.29, 12.07, -7.22], ["Al", -1.21, 10.66, -5.25], ["Al", -1.6, 12.63, -3.39], ["Al", 0.57, 11.74, -1.85], ["Al", 0.96, 11.91, -4.44], ["Al", -1.73, 10.42, -0.04], ["Al", -1.76, 12.63, 1.66], ["Al", 0.57, 11.67, 3.02], ["Al", -3.03, 14.12, -10.22], ["Al", 2.99, 6.11, -13.5], ["Al", -0.71, 15.52, -7.23], ["Al", -3.37, 13.86, -5.06], ["Al", 2.79, 6.07, -8.53], ["Al", 5.21, 5.14, -7.06], ["Al", 2.98, 6.29, -5.96], ["Al", -1.09, 15.04, -4.56], ["Al", 0.62, 13.91, 4.53], ["Al", 5.66, 10.06, -14.04], ["Al", 7.89, 9.03, -12.6], ["Al", 5.51, 10.0, -11.52], ["Al", 5.28, 7.51, -10.49], ["Al", 5.19, 9.75, -8.89], ["Al", 7.53, 8.81, -7.56], ["Al", 5.25, 7.54, -5.76], ["Al", 5.26, 9.84, -4.07], ["Al", 7.33, 8.83, -2.52], ["Al", 4.84, 9.72, -1.5], ["Al", 4.58, 7.28, -0.34], ["Al", 4.52, 9.44, 1.29], ["Al", 5.78, 12.55, -12.59], ["Al", 3.18, 10.91, -10.39], ["Al", 3.25, 13.24, -8.96], ["Al", 5.54, 12.27, -7.6], ["Al", 3.3, 11.0, -5.7], ["Al", 3.29, 13.25, -4.06], ["Al", 5.4, 12.21, -2.51], ["Al", 2.96, 12.98, -1.47], ["Al", 2.49, 10.55, -0.17], ["Al", 2.55, 12.82, 1.3], ["Al", 4.94, 11.93, 2.6], ["Al", 1.32, 14.39, -10.52], ["Al", 1.27, 16.64, -8.92], ["Al", 3.54, 15.73, -7.53], ["Al", 1.31, 14.37, -5.78], ["Al", 1.13, 16.48, -3.92], ["Al", 3.38, 15.55, -2.48], ["Al", 0.63, 13.98, -0.23], ["Al", 6.95, 6.29, -4.06], ["Al", 3.08, 15.33, 2.54], ["Al", 6.93, 6.38, -1.51], ["Al", 9.4, 7.57, -5.75], ["Al", 9.36, 9.86, -4.02], ["Al", 11.53, 8.87, -2.52], ["Al", 9.13, 7.54, -0.74], ["Al", 7.8, 13.58, -14.12], ["Al", 10.06, 12.61, -12.61], ["Al", 7.73, 11.27, -10.9], ["Al", 7.54, 13.41, -9.09], ["Al", 9.72, 12.41, -7.57], ["Al", 7.48, 11.07, -5.82], ["Al", 7.39, 13.33, -4.01], ["Al", 9.51, 12.27, -2.49], ["Al", 7.09, 10.95, -0.7], ["Al", 6.92, 13.09, 1.05], ["Al", 8.07, 16.02, -12.6], ["Al", 5.66, 14.61, -10.77], ["Al", 5.57, 16.82, -9.06], ["Al", 7.78, 15.84, -7.57], ["Al", 5.46, 14.55, -5.82], ["Al", 5.35, 16.76, -4.0], ["Al", 7.52, 15.71, -2.5], ["Al", 5.17, 14.3, -0.72], ["Al", 5.07, 16.47, 1.04], ["Al", 7.33, 15.54, 2.51], ["Al", 3.73, 18.0, -10.8], ["Al", 9.87, 10.17, -14.13], ["Al", 5.91, 19.26, -7.59], ["Al", 3.45, 17.95, -5.74], ["Al", 9.49, 10.04, -9.07], ["Al", 11.75, 9.07, -7.58], ["Cu", -1.1, 6.12, -10.93], ["Cu", 0.84, 4.97, -14.37], ["Cu", 0.6, 4.86, -9.34], ["Cu", -1.69, 5.77, -0.75], ["Cu", 0.21, 4.74, -4.34], ["Cu", -3.11, 9.56, -10.92], ["Cu", -1.32, 8.3, -9.33], ["Cu", -3.74, 9.24, -0.76], ["Cu", -1.78, 8.08, -4.28], ["Cu", -5.08, 12.93, -10.9], ["Cu", -1.92, 7.96, 0.77], ["Cu", -5.32, 12.7, -5.89], ["Cu", -3.32, 11.69, -9.35], ["Cu", 0.46, 2.61, -5.88], ["Cu", -3.65, 11.43, -4.31], ["Cu", 0.26, 2.43, -0.79], ["Cu", -3.93, 11.37, 0.81], ["Cu", 2.59, 5.95, -0.89], ["Cu", 4.56, 4.99, -4.53], ["Cu", 1.12, 9.71, -11.03], ["Cu", 1.17, 9.76, -5.97], ["Cu", 2.98, 8.42, -9.53], ["Cu", 0.41, 9.41, -0.89], ["Cu", -0.77, 13.17, -11.05], ["Cu", 2.33, 8.13, 0.65], ["Cu", -0.79, 13.07, -6.06], ["Cu", 0.99, 11.93, -9.6], ["Cu", -1.49, 12.88, -0.91], ["Cu", -1.54, 12.77, 4.11], ["Cu", 0.3, 11.57, 0.65], ["Cu", 3.25, 6.19, -11.04], ["Cu", -0.98, 15.34, -9.6], ["Cu", 7.68, 8.96, -15.09], ["Cu", 5.47, 9.95, -6.54], ["Cu", 7.32, 8.83, -10.03], ["Cu", 7.29, 8.66, -5.01], ["Cu", 3.62, 13.41, -11.46], ["Cu", 6.7, 8.53, 0.03], ["Cu", 3.49, 13.37, -6.57], ["Cu", 5.36, 12.09, -10.04], ["Cu", 5.37, 12.17, -5.04], ["Cu", 2.84, 13.0, 3.68], ["Cu", 4.67, 11.79, 0.1], ["Cu", 1.43, 16.8, -6.49], ["Cu", 3.41, 15.59, -9.97], ["Cu", 7.4, 6.41, -6.55], ["Cu", 3.29, 15.58, -4.98], ["Cu", 2.85, 15.11, 0.07], ["Cu", 9.36, 9.93, -1.55], ["Cu", 11.4, 8.75, -4.98], ["Cu", 7.95, 13.69, -11.65], ["Cu", 11.11, 8.66, 0.06], ["Cu", 7.61, 13.47, -6.6], ["Cu", 9.71, 12.4, -10.04], ["Cu", 7.43, 13.36, -1.53], ["Cu", 9.44, 12.19, -4.96], ["Cu", 5.96, 17.04, -11.63], ["Cu", 9.08, 12.11, 0.07], ["Cu", 5.65, 16.92, -6.59], ["Cu", 7.7, 15.77, -10.04], ["Cu", 5.45, 16.76, -1.53], ["Cu", 7.41, 15.68, -4.96], ["Cu", 5.18, 16.57, 3.5], ["Cu", 7.19, 15.46, 0.06], ["Cu", 9.96, 10.27, -11.66], ["Cu", 5.77, 19.16, -10.05], ["Cu", 9.61, 10.02, -6.59], ["Cu", 5.46, 19.1, -4.98]]}, "notes_on_the_results": {"doubts": ["A cell changed its shape by 10%, which a film's surroundings might not allow. So it may no longer have the named structure."]}, "run_times": ["relaxations with the learned potential PET-MAD, and not DFT, 4 runs (200 atoms): 24 to 865 s each on 4 vCPUs (Intel Xeon).", "PBEsol relaxation, in VASP, 7 runs (200 atoms): 326 to 4,491 s each on 32 vCPUs (AMD EPYC, Intel Xeon).", "r²SCAN single point with optical matrix elements, in VASP, 6 runs (200 atoms): 1,611 to 3,001 s each on 32 vCPUs (AMD EPYC, Intel Xeon).", "PBEsol single point with optical matrix elements, in VASP, 6 runs (200 atoms): 1,042 to 2,251 s each on 32 vCPUs (AMD EPYC).", "LDA single point with optical matrix elements, in VASP, 6 runs (200 atoms): 1,189 to 1,782 s each on 32 vCPUs (AMD EPYC, Intel Xeon)."]}